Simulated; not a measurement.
{"formula": "Cs2PdBr4Cl2", "space_group": "I4/mmm", "property": "refractive index and optical absorption", "method": {"name": "r²SCAN+rVV10 by independent particles, moved to HSE06's gap, without excitons, local fields, phonons or spin–orbit coupling", "program": "dft", "known_error": "In our tests on 54 crystals with direct gaps over 1.2 eV, it missed the refractive index measured below the gap by 3% on average, while Abbe numbers were about a quarter too high, and absorption near the edge was often only half the measured."}, "notes": ["The onsets share the error of HSE06's gap. We have no test on such crystals, and in our tests on nine compounds of Pd, Pt or Ir without moments, none an oxide, fluoride or chloride, HSE06 missed the measured gap by 0.3 eV on average, either way.", "Coordinates of k are in the reciprocal axes of the conventional cell."], "caution": "Some of these results are doubtful; see the notes after them.", "structure": {"cell": {"a": 7.29, "c": 10.654}, "sites": [["Cs", "4d", 0, 0.5, 0.25], ["Pd", "2a", 0, 0, 0], ["Br", "8h", 0.2415, 0.2415, 0], ["Cl", "4e", 0, 0, 0.2197]], "relaxed_in": "r²SCAN+rVV10", "starting_structure": "a calculated one from the Alexandria database"}, "values": {"refractive_index_at_long_wavelengths": 2.19, "electronic_permittivity": 4.81, "refractive_index_at_589_nm": 2.73, "refractive_index_at_589_nm_by_polarisation": {"across c": 2.93, "along c": 2.28}, "birefringence_at_long_wavelengths": 0.216, "birefringence_at_589_nm": 0.65, "abbe_number": null, "onset_of_direct_absorption_at_1_per_μm_eV": 2.15, "onset_above_band_gap_eV": 0.79, "onset_of_direct_absorption_at_10_per_μm_eV": 2.39, "direct_absorption_at_589_nm_per_μm": 0.17, "efficiency_of_an_ideal_solar_cell_0.5_μm_thick_by_direct_absorption_percent": 11.2}, "ground_state": {"method": "r²SCAN+rVV10", "program": "dft", "energy_above_hull_meV_per_atom": 3, "magnetic_order": "none"}, "notes_on_the_results": {"notes": ["Every transition is moved up by 0.81 eV, which makes the least direct gap 1.55 eV, as in HSE06. The band gap in HSE06 is 1.36 eV, and without phonons nothing is absorbed between the two.", "The transition across r²SCAN+rVV10's least direct gap, at the zone-boundary point k = (0, 0, 1), is forbidden or nearly so: its Kane energy 2|p|²/m is under 0.01 eV. The first transition at that point whose mean Kane energy is 1 eV or more lies 2.72 eV higher.", "Direct absorption that is under 1 per μm, but can still matter in a thick piece, begins at the least direct gap of 1.55 eV.", "Some polarisation reaches 1 per μm at 2.14 eV, and at 2.38 eV all of them do, a spread of 0.24 eV. By axis, it is first reached at 2.14 eV across c and 2.38 eV along c.", "Up to 9 eV, the mean ε₂, smoothed by 0.1 eV, has peaks of 6.8 at 2.6 eV and 5.3 at 4.7 eV.", "Light of 589 nm lies above the direct gap, so the index there is the real part of a complex one, which we haven't tested and which can change fast with the wavelength. The mean index rises by 0.4992 from 656 to 486 nm, for an Abbe number of 3.5, which doesn't count, since the crystal absorbs at or near those wavelengths.", "Sunlight (AM1.5G) offers 34.3 mA/cm² above the band gap of 1.36 eV, of which a film 500 nm thick on a mirror, with no reflection at its front, absorbs 11.8 by direct transitions. With only the radiative loss of a perfect absorber with that gap, a film's efficiency would be 11.2%. That is as uncertain as the absorption near the edge.", "The shift exceeds the gap that it corrects, so the strength of the absorption near the edge is uncertain.", "The remaining notes are on the crystal's structure and ground state.", "In our tests on compounds of Rh, Ir, Pd, Pt or Au with oxygen or a halogen, so narrow a gap in r²SCAN+rVV10 was typically 45 to 65% narrower than HSE06's, which may itself be too wide."]}, "run_times": {"this_property": ["HSE06 single point with band energies (9 atoms, 75 k-points, bands at 4 k-points): 23 s on 16 vCPUs (Intel Xeon).", "r²SCAN+rVV10 single point with independent-particle optics (9 atoms, 5×5×5 k-mesh, 94 bands, k·p interpolation between the k-points): 62 s on 4 vCPUs (Intel Xeon).", "r²SCAN+rVV10 single point with independent-particle optics (9 atoms, 5×5×5 k-mesh, 1 k-point for the optics, 20 empty bands): 38 s on 4 vCPUs (Intel Xeon).", "Together these used 13 vCPU-minutes."]}}